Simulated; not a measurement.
{"formula": "Ba2Pd3", "space_group": "Cmce", "property": "plasma frequency and Fermi velocity", "method": {"name": "r²SCAN", "program": "The DFT code and BoltzTraP2 26.3.1", "known_error": "In our tests on 28 metals, its plasma frequencies missed the measured ones by 13% in the median and were mostly too high, most of all in the magnets Fe and FeSn, at 1.7 and 2.6 times the measured."}, "notes": ["BoltzTraP2 interpolated the bands from 428 irreducible k-points. The sums over the Fermi surface are at 300 K, without spin–orbit coupling. The plasma frequency is Drude's, unscreened. All electrons are taken to have one mean free path λ, which isn't calculated. Correlations that make electrons heavier are left out."], "structure": {"cell": {"a": 5.621, "b": 10.599, "c": 8.548}, "sites": [["Ba", "8f", 0, 0.1521, 0.4076], ["Pd", "4a", 0, 0, 0], ["Pd", "8e", 0.25, 0.4062, 0.25]], "relaxed_in": "r²SCAN", "starting_structure": "a calculated one from the Open Quantum Materials Database"}, "values": {"plasma_frequency_eV": 2.12, "rms_fermi_velocity_1e5_m_per_s": 4.39, "resistivity_times_mean_free_path_1e-16_ohm_m2": 52.8, "lowest_plasma_frequency_eV": 1.67, "highest_plasma_frequency_eV": 2.4, "resistivity_times_mean_free_path_along_best_axis_1e-16_ohm_m2": 45.8, "resistivity_times_mean_free_path_along_worst_axis_1e-16_ohm_m2": 62.0}, "ground_state": {"method": "r²SCAN", "program": "dft", "energy_above_hull_meV_per_atom": 0, "magnetic_order": "none"}, "notes_on_the_results": {"notes": ["The plasma frequency is 2.40 eV along c, 2.23 along a and 1.67 along b, with a root mean square of 2.12. On their own k-mesh, these sums have 0.23 states per eV and atom at the Fermi level.", "The resistivity times λ is 45.8 × 10⁻¹⁶ Ω m² along c, 52.9 along a and 62.0 along b, with a harmonic mean of 52.8."]}, "run_times": {"this_property": ["r²SCAN single point with band energies, 5 runs (10 atoms, 180 k-points): from 9 s (bands at 75 k-points) to 28 s (bands at 320 k-points) on 16 vCPUs (AMD EPYC), summing to 90 s.", "BoltzTraP2, band interpolation and Boltzmann transport, 3 runs (10 atoms): from 3 s (5 bands, 75 irreducible k-points) to 3 s (5 bands, 428 irreducible k-points) on 4 vCPUs (AMD EPYC), summing to 9 s.", "Together these used 25 vCPU-minutes."]}}